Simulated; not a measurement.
{"step": "CH2C(C)CH* → CH2CC* + CH*", "face": "CsCl-type RuSi(110)", "about": "Part of a network of reactions for the thermal atomic layer deposition of RuSi on itself. The slab was cut from the crystal at rev-vdW-DF2's lattice (a = 2.931 Å), and is 6.3 Å thick, with its lowest 50% of atoms held and Ru and Si outermost. In rev-vdW-DF2 it had the lowest surface energy of 8 endings of 5 low-index faces that aren't polar, each in its smallest cell, at chemical potentials midway between those of the film's equilibria with its two neighbouring solids. In rev-vdW-DF2's tests of this slab with Cl, CO and an adatom, a finer k-mesh than the energies' moved an energy of adsorption by up to 0.03 eV (1.5%), a wider cell (where the site was the same) by 0.02 eV (1.1%), and more held layers by 0.04 eV (2.2%), where the percentages are of those energies' mean size. The film is taken to be this form of the crystal, though it may grow in another, or be amorphous.", "method": "Plane-wave PAW DFT in our DFT code. rev-vdW-DF2 made the structures and vibrations, from starts that learned potentials proposed, and r²SCAN+rVV10, optB88-vdW and RPBE are single points on those structures. optB88-vdW is close kin to rev-vdW-DF2, so their agreement shows little, and RPBE has no dispersion, so it binds large fragments too weakly. A star marks what is adsorbed. Each fragment is alone in its cell on a clean face, where a film that grows is crowded and rough. Energies are electronic, with no zero-point energy unless they say so. The slab is Ru32Si32, with its lowest 32 atoms held, in a cell of 0.97 nm² by 22.5 Å, with a dipole correction. Its k-mesh is 2×2 shifted for structures and 3×3 for energies, which are extrapolated from a Gaussian smearing of 0.2 eV. Each energy had a search for lower electronic states. rev-vdW-DF2's also tested for a magnet, and the other methods have spin only where it found one. Wavenumbers are with the slab held still, so by the reduced mass the stretch of a bond to one of its atoms is too low, by up to about half where that atom is much the lighter. Reactants and products are each at their lowest found, and apart, from runs that aren't among those timed here. Atoms count as bonded within 1.22 times the sum of their covalent radii plus 0.1 Å, and hollows of different stacking aren't told apart.", "search": "The learned potential PET-MAD began 18 scans and 40 guesses with the bonds half made, and refined the lowest, which it also tried at 24 other places. Another learned potential climbed from 32 copies of the lowest tops. DFT tried 3 of the lowest paths, and a lower one may exist. Moves between sites and conformers are taken to be faster than the step. One calculator jumped between all these structures, which is the likely cause of any warning on its trajectory's energy.", "known_errors": ["Against 15 barriers of small molecules on Ru, Rh, Ir and NiAl, derived from measurements (three are those of functionals that match molecular beams, one of them RPBE), the mean absolute error was 0.41 eV (46% of the mean size) in rev-vdW-DF2, 0.50 (55%) in r²SCAN+rVV10, 0.35 (39%) in optB88-vdW and 0.16 (18%) in RPBE. On average rev-vdW-DF2 put the 7 from the gas 0.56 eV (77%) too low, the 5 splittings on the surface 0.29 eV (31%) too low and the 3 recombinations 0.28 eV (22%) too high. In rev-vdW-DF2, 29 differences between them of over 0.2 eV (0.87 on average) were 58% off, and 86% had the right sign. So rev-vdW-DF2 missed our pass mark (0.2 eV and 25%, with differences under 50% off and 85% right in sign). RPBE met it. Trends between faces are barely tested. No measured case had a halogen, a precursor or a large ligand, or was on Mo or a silicide.", "A random 162 steps were searched again on PET-MAD alone, about three times as hard and from another seed. In rev-vdW-DF2 its top was over 0.1 eV lower (about 14% of a typical barrier) in 24, and that much higher in 11. Only 10 of the lower ones were converged saddles that lead to the products, and those were at most 0.5 eV lower.", "As a test of the program alone, VASP made r²SCAN+rVV10 single points on the same structures for 1099 steps of smaller fragments without spin. Its barriers differed from our DFT code's by a mean 0.004 eV (0.6% of their mean size), and by at most 0.03."], "outcome": "The top is a saddle that was converged on DFT's forces, with a negative curvature along its mode. DFT relaxations from its two sides gave the structures before and after it. Those could stop at 0.05 eV/Å, so either may be a shelf and no true minimum.", "top_above_the_reactants_eV": {"rev-vdW-DF2": 0.85, "r²SCAN+rVV10": 0.95, "optB88-vdW": 0.83, "RPBE": 0.75, "range": "0.20 eV, 24% of their mean size (0.12 eV without RPBE)"}, "reaction_energy_eV": {"rev-vdW-DF2": 0.2, "r²SCAN+rVV10": 0.29, "optB88-vdW": 0.14, "RPBE": 0.05, "range": "0.24 eV, 141% of their mean size (0.15 eV without RPBE)", "signs": "agree"}, "rates": {"about": "By transition-state theory, at kT/h over the highest in free energy of the top and the two sides, with no tunnelling, diffusion or count of equivalent paths. Where two fragments meet, a constant is per site, and is to be multiplied by both coverages. The adsorbate's atoms vibrate harmonically on a rigid slab, with imaginary modes and those under 50 cm⁻¹ raised to that, which understates the entropy of what is loosely bound.", "°C": [200, 300, 400], "forward": {"rev-vdW-DF2_zero_point_change_to_the_top_eV": -0.11, "rev-vdW-DF2_prefactor_over_the_top_at_300_°C_per_s": "3.3e+13", "log10_rate_constant_per_s": {"rev-vdW-DF2": [5.4, 6.9, 8.0], "r²SCAN+rVV10": [4.4, 6.1, 7.3], "optB88-vdW": [5.6, 7.1, 8.2], "RPBE": [6.5, 7.8, 8.8], "range": [2.1, 1.7, 1.5], "range_without_RPBE": [1.2, 1.0, 0.9]}}, "backward": {"rev-vdW-DF2_zero_point_change_to_the_top_eV": 0.0, "rev-vdW-DF2_prefactor_over_the_top_at_300_°C_per_s": "3.6e+12", "log10_rate_constant_per_s": {"rev-vdW-DF2": [5.6, 6.8, 7.6], "r²SCAN+rVV10": [5.4, 6.7, 7.6], "optB88-vdW": [5.1, 6.4, 7.3], "RPBE": [5.0, 6.4, 7.3], "range": [0.6, 0.4, 0.3], "range_without_RPBE": [0.5, 0.4, 0.3]}}}, "in_rev-vdW-DF2": {"apart": {"CH2C(C)CH*": "C to 2 Ru and 1 Si; C to 1 Ru (×2); C to 1 Ru and 1 Si", "CH*": "C to 2 Ru and 1 Si", "CH2CC*": "C to 2 Ru and 1 Si; C to 1 Ru"}, "along_the_path": {"before": {"eV_against_the_top_on_the_structures_mesh": -0.81, "parting_C2–C3_Å": 1.47, "bonded": "C to 2 Ru and 1 Si; C to 1 Ru (×2); C to 1 Ru and 1 Si"}, "top": {"eV_against_the_top_on_the_structures_mesh": 0.0, "parting_C2–C3_Å": 1.93, "bonded": "C to 2 Ru and 1 Si (×2); C to 1 Ru"}, "after": {"eV_against_the_top_on_the_structures_mesh": -0.59, "parting_C2–C3_Å": 2.71, "bonded": "C to 2 Ru and 1 Si (×2); C to 1 Ru"}}, "at_the_top": {"bonds_to_the_slab_Å": {"C1–Si(s)": [1.83], "C1–Ru(s)": [2.08, 2.17], "C2–Ru(s)": [2.18], "C3–Si(s)": [1.84], "C3–Ru(s)": [2.12, 2.26]}, "own_bonds_Å": {"C1–C2": 1.41, "C3–H4": 1.09, "C2–C5": 1.35, "C5–H6": 1.09, "C5–H7": 1.09}, "bader_charge_e": -2.0, "bader_charges_e": {"C1": -1.0, "C2": -0.14, "C3": -1.04, "H4": 0.08, "C5": 0.01, "H6": 0.06, "H7": 0.04}, "work_function_eV": {"clean": 5.14, "with_it": 4.65}, "d_band_centre_of_the_bonded_atoms_when_clean_eV": -1.33, "largest_move_of_a_slab_atom_Å": 0.3, "wavenumbers_cm-1": "442i 103 186 342 350 414 461 514 536 632 684 727 824 956 1005 1087 1396 1592 3041 3048 3137", "structure_Å": "C1 0.00 0.00 1.05; C2 0.90 0.62 1.93; C3 1.61 2.26 1.19; H4 2.06 2.61 2.12; C5 1.23 0.50 3.23; H6 0.62 -0.13 3.89; H7 2.06 1.05 3.68; Si(s) -1.22 0.85 -0.02; Ru(s) 0.00 -1.75 -0.08; Ru(s) 1.78 0.55 -0.06; Si(s) 0.49 3.20 0.08; Ru(s) 3.31 2.98 -0.12"}}, "run_times": ["a search for a fragment's poses with the learned potential PET-MAD (71 atoms): 424 s on 16 vCPUs (AMD EPYC).", "a search for a step's saddles with the learned potential PET-MAD (71 atoms): 541 s on 16 vCPUs (AMD EPYC).", "rev-vdW-DF2 search for a saddle and its ends in our DFT code, with the learned potential PET-MAD choosing the steps (71 atoms): 704 s on 16 vCPUs (AMD EPYC).", "rev-vdW-DF2 relaxation of a slab in our DFT code (64 atoms): 22 s on 16 vCPUs (AMD EPYC).", "rev-vdW-DF2 single point on a slab in our DFT code, with a search for lower electronic states, 3 runs (64 to 71 atoms): 13 to 199 s each on 16 vCPUs (AMD EPYC).", "r²SCAN+rVV10 single point on a slab in our DFT code, with a search for lower electronic states, 2 runs (64 to 71 atoms): 57 to 152 s each on 16 vCPUs (AMD EPYC).", "optB88-vdW single point on a slab in our DFT code, with a search for lower electronic states, 2 runs (64 to 71 atoms): 25 to 40 s each on 16 vCPUs (AMD EPYC).", "RPBE single point on a slab in our DFT code, with a search for lower electronic states, 2 runs (64 to 71 atoms): 15 to 47 s each on 16 vCPUs (AMD EPYC).", "searches for saddles and their ends with a learned potential, and not DFT (71 atoms): 13 s on one shared H100.", "rev-vdW-DF2 force constants of an adsorbate by finite differences in our DFT code, 2 runs (71 atoms): 257 to 306 s each on 16 vCPUs (AMD EPYC)."]}